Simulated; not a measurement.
{"formula": "Na2PdCr2O8", "space_group": "P-1", "property": "relaxed structure and formation energy", "method": {"name": "r²SCAN", "program": "dft", "known_error": "On oxides and halides in our tests, it missed measured formation enthalpies by 0.07 eV per atom and volumes by 1% on average. Its competing phases and elements may have used any of our builds. Put on one zero, their energies agreed within 0.13 meV per atom in nine of ten, but about one magnetic run in fifty ended in another state."}, "notes": ["The hull is built from a list of measured and predicted phases of these elements, in the same method. Most of those were relaxed by a learned potential and then loosely by DFT, which in a few left the potential's cell as it was.", "In our tests the cohesive energies of 22 transition metals missed by 0.4 eV per atom on average, and a compound carries its elements' errors in proportion.", "A label such as O1 counts that element's sites, in the structure's order.", "Our list of phases has no other structure of this formula, so none was compared.", "In our tests on compounds of Rh, Ir, Pd, Pt or Au with oxygen or a halogen, the gap in r²SCAN was typically 30 to 50% narrower than HSE06's, which may itself be too wide."], "caution": "Some of these results are doubtful; see the notes after them.", "values": {"formation_energy_eV_per_atom": -1.74, "energy_above_hull_meV_per_atom": 5, "cohesive_energy_eV_per_atom": 4.51, "band_gap_eV": 1.22, "gap_is_direct": false, "least_direct_gap_eV": 1.26, "density_g_per_cm3": 3.6, "volume_Å3_per_atom": 13.65, "magnetic_order": "none", "dimensions_of_bonding": 3, "is_polar": false, "nearest_neighbours_Å": {"Cr–O": 1.61, "Pd–O": 1.97, "Na–O": 2.35}, "neighbours": {"Na": "6 O at 2.35 to 2.56 Å [2 more O at 3.17 Å]", "Pd": "4 O (2 at 1.97 and 2 at 1.99 Å) [PdO₄ square]", "Cr": "4 O (2 at 1.61 and 2 at 1.69 Å) [CrO₄ tetrahedron]", "O1 and O4": "1 Cr at 1.61 Å and 2 Na at 2.35 to 2.56 Å", "O2 and O3": "1 Cr at 1.69 Å, 1 Pd at 1.97 to 1.99 Å (Cr–O–Pd 125 to 128°) and 1 Na at 2.39 to 2.44 Å"}, "shortest_distances_of_other_pairs_Å": {"Na–Na": 3.2, "Pd–Cr": 3.25, "Na–Cr": 3.3, "Na–Pd": 3.31, "Cr–Cr": 3.81}, "lowest_mixture_of_other_formulas": [{"formula": "Na2Cr2O7", "space_group": "P-1", "share_of_atoms": 0.846, "formation_energy_eV_per_atom": -1.956, "structure_is_from": "the Materials Project"}, {"formula": "PdO", "space_group": "P4_2/mmc", "share_of_atoms": 0.154, "formation_energy_eV_per_atom": -0.586, "structure_is_from": "the Materials Project"}], "energy_above_that_mixture_meV_per_atom": 5}, "structure": {"cell": {"a": 5.341, "b": 5.474, "c": 7.17, "alpha": 63.65, "beta": 90.77, "gamma": 73.31}, "sites": [["Na", "2i", 0.2367, 0.1858, 0.3278], ["Pd", "1a", 0, 0, 0], ["Cr", "2i", 0.3773, 0.3801, 0.769], ["O", "2i", 0.211, 0.7179, 0.6303], ["O", "2i", 0.2242, 0.2396, -0.0225], ["O", "2i", 0.3155, 0.6465, 0.1454], ["O", "2i", 0.3864, 0.2144, 0.6304]], "relaxed_in": "r²SCAN", "before_relaxation": {"source": "a calculated one from the Open Quantum Materials Database", "space_group": "P-1", "cell": {"a": 4.94, "b": 5.838, "c": 7.055, "alpha": 73.64, "beta": 86.01, "gamma": 70.8}, "sites": [["Na", "2i", 0.2967, 0.2688, 0.3115], ["Pd", "1a", 0, 0, 0], ["Cr", "2i", 0.3828, 0.3212, 0.7847], ["O", "2i", 0.2102, 0.6139, 0.6713], ["O", "2i", 0.2307, 0.2219, 0.0051], ["O", "2i", 0.2828, 0.6859, 0.1639], ["O", "2i", 0.393, 0.1407, 0.6425]]}}, "notes_on_the_results": {"notes": ["DFT reaches this structure both by itself and after a learned potential has taken the relaxation's first steps. No distortion of lower symmetry was looked for, except any that an order of spins or orbitals brings, so the crystal may be unstable against one.", "The crystal's relaxation moved far from the starting structure.", "Through its 6 O, Na shares edges with 2 Na, and corners with 2 Pd and 6 Cr. Through its 4 O, Pd shares corners with 4 Na and 4 Cr. Through its 4 O, Cr shares corners with 6 Na and 2 Pd.", "The formation energy is relative to bcc Na, fcc Pd (ferromagnetic in r²SCAN, unlike the real metal; the moments lower that metal by about 10 meV per Pd atom), antiferromagnetic bcc Cr and O₂ molecules.", "No lower state came from starting with parallel or opposed spins.", "The band gap is indirect, from the zone-boundary point k = (0, 0.5, 0) to the zone-boundary point k = (0, 0, 0.5). The least direct gap lies at the zone-boundary point k = (0, 0, 0.5). Here k is in the reciprocal axes of the conventional cell."]}, "run_times": {"relaxation_and_ground_state": ["The learned potential PET-OMat, first guess at the structure, which DFT may not use (13 atoms): 11 s on 4 vCPUs (AMD EPYC).", "r²SCAN single point, 9 runs: from 5 s (13 atoms, 60 k-points, spin-polarised) to 26 s (26 atoms, 56 k-points, spin-polarised, light settings) on 16 vCPUs, summing to 1.9 min.", "r²SCAN single point, 2 runs (13 atoms): 15 s (45 k-points, light settings) and 28 s (60 k-points, spin-polarised) on 4 vCPUs (Intel Xeon).", "r²SCAN relaxation, 6 runs (13 atoms): from 3 s (36 k-points, 2 steps) to 12 s (60 k-points, 2 steps) on 16 vCPUs, summing to 41 s.", "r²SCAN single point with band energies (13 atoms, 60 k-points, bands at 195 k-points): 10 s on 16 vCPUs (Intel Xeon).", "r²SCAN single point with band energies, 2 runs (13 atoms, 60 k-points): 10 s (bands at 30 k-points) and 14 s (bands at 44 k-points) on 4 vCPUs (Intel Xeon).", "Together these used 49 vCPU-minutes."]}}